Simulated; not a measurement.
{"formula": "LiNiPdO4", "space_group": "Imma", "property": "orbital make-up of the electronic states", "method": {"name": "r²SCAN+U (U = 2.4 eV on Ni), with Löwdin's projections of the states", "program": "our DFT code", "known_error": "In our tests on eleven compounds of Cr to Ni, VASP's U, which acts on other orbitals than our DFT code's, gave the d states 1 to 9 points more of the valence edge, in one made the lowest empty state another band's, and moved the d states' centre up by up to 0.4 eV and the anion's p down by up to 0.6 in the five where those were compared, while another choice of orbitals often changes a share by 10 to 60% of itself."}, "notes": ["Our DFT code projects the states on free atoms' orbitals, made orthogonal by Löwdin's method, and our own script averages over energy, so counts and shares are approximate.", "A shell's centre is the mean energy of the middle 80% of its filled states, over all its element's atoms, and its marks are the means around their 10% and 90% points. Its count includes its share of the bonds, so a formally empty shell has one too.", "What a shell has below the lowest energy that is counted, as in the 2s bands of N, O and F, is left out, so its count can be short.", "Energies are from the valence-band top, and states are counted down to −12 eV. A shell may have gaps between its marks, so its centre is a mean and needn't be a level. Weight in a distant band can pull a mark far out, and the centre too.", "The U lowers the filled states of the shell that it acts on and raises the empty ones, so these figures depend on its size.", "The shares of the highest filled and the lowest empty state are means over any states that are degenerate with them. Those within 0.3 eV can differ, since a flatter band nearby can outweigh that state.", "The rest of the states lies in shells that aren't named, such as most elements' outer s, or in no orbital, as between the atoms. Most metals' empty p shells aren't projected on, so their neighbours' counts and shares take in part of that weight.", "The remaining notes are on the crystal's structure and ground state.", "In our tests on oxides, the gap in r²SCAN with a U missed measured ones by 0.5 eV on average, and was about as often too wide as too narrow.", "r²SCAN+U can choose the wrong magnetic order, or give one to a crystal that really has none."], "caution": "The crystal's structure or ground state is in some doubt; see the notes after the results.", "values": {"filled_shells": {"Ni 3d": {"electrons_per_atom": 8.1, "centre_eV": -3.61, "lower_mark_eV": -6.0, "upper_mark_eV": -1.7}, "Pd 4d": {"electrons_per_atom": 7.8, "centre_eV": -4.06, "lower_mark_eV": -6.5, "upper_mark_eV": -1.1}, "O 2p": {"electrons_per_atom": 4.9, "centre_eV": -3.53, "lower_mark_eV": -6.3, "upper_mark_eV": -1.1}}, "shares_within_0.3_eV_of_the_valence_band_top_percent": {"O 2p": 69, "Ni 3d": 20, "Pd 4d": 9, "the rest": 2}, "shares_within_0.3_eV_of_the_conduction_band_bottom_percent": {"O 2p": 52, "Ni 3d": 40, "Pd 4d": 3, "the rest": 5}, "shares_of_the_highest_filled_state_percent": {"O 2p": 70, "Ni 3d": 20, "Pd 4d": 8, "the rest": 2}, "shares_of_the_lowest_empty_state_percent": {"O 2p": 48, "Ni 3d": 43, "Pd 4d": 2, "the rest": 7}, "other_spins_edge_below_the_valence_band_top_eV": 0.46, "other_spins_edge_above_the_conduction_band_bottom_eV": 0.92, "top_and_bottom_have_opposite_spins": false}, "structure": {"cell": {"a": 5.638, "b": 5.969, "c": 8.535}, "sites": [["Li", "4e", 0, 0.25, 0.6391], ["Ni", "4c", 0.25, 0.25, 0.25], ["Pd", "4a", 0, 0, 0], ["O", "8h", 0, 0.0366, 0.2326], ["O", "8i", 0.2349, 0.25, 0.0042]], "relaxed_in": "r²SCAN+U (U = 2.4 eV on Ni)", "starting_structure": "a calculated one from the Alexandria database"}, "ground_state": {"method": "r²SCAN+U", "program": "our DFT code", "energy_above_hull_meV_per_atom": 0, "magnetic_order": "ferromagnetic", "kind_of_order_is_decided_in_this_method": false}, "notes_on_the_results": {"notes": ["The remaining notes are on the crystal's structure and ground state.", "The magnetic order is undecided, since the lowest states are too close to rank with confidence.", "The gap depends on the order: in r²SCAN+U and on the same k-points, another state, with opposed spins and no net moment, has a gap that is 0.24 eV wider.", "The electrons with a U may settle in several states, and this is the lowest that a search found in this cell."]}, "run_times": {"this_property": ["Our DFT code, r²SCAN+U single point with density of states (14 atoms, 7×7×7 k-mesh, 14×14×14 k-mesh for the density of states, spin-polarised): 97 s on 16 vCPUs (Intel Xeon)."]}}